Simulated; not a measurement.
{"formula": "Ca2Pd3Zn", "space_group": "R-3m", "property": "orbital make-up of the electronic states", "method": {"name": "r²SCAN, with Löwdin's projections of the states", "program": "our DFT code", "known_error": "In our tests on 61 crystals, our DFT code and VASP agreed within 0.05 eV on a centre and 1 point on a share nine times in ten, but another choice of orbitals often changes a share by 10 to 60% of itself, and typically moves a centre by 0.1 eV, or by 0.3 for an early metal's d and 0.7 for a metal's p."}, "notes": ["Our DFT code projects the states on free atoms' orbitals, made orthogonal by Löwdin's method, and our own script averages over energy, so counts and shares are approximate.", "A shell's centre is the mean energy of the middle 80% of its filled states, over all its element's atoms, and its marks are the means around their 10% and 90% points. Its count includes its share of the bonds, so a formally empty shell has one too.", "In our tests against measurement (in arXiv:1505.05245 and arXiv:2007.11150), r²SCAN put the d states of Zn and Cd 1.6 to 3.2 eV too high.", "Energies are from the Fermi level, and states are counted down to −12 eV, or −17 for Zn 3d. A shell may have gaps between its marks, so its centre is a mean and needn't be a level. Weight in a distant band can pull a mark far out, and the centre too.", "Densities of states are of both spins, and are converged to about 5%, except beside narrow peaks and in dips. Those at the Fermi level are averaged over about 0.1 eV, so beside a steep edge they take in its tail.", "The empty d shell of Ca is projected on for the shares, and not for the counts.", "The d shell of Ca is wide enough to take in part of the neighbours' states, so its weight at the Fermi level can be too high."], "caution": "Some of these results are doubtful; see the notes after them.", "structure": {"cell": {"a": 5.602, "c": 12.353}, "sites": [["Ca", "6c", 0, 0, 0.3724], ["Pd", "9d", 0.5, 0, 0.5], ["Zn", "3a", 0, 0, 0]], "relaxed_in": "r²SCAN", "starting_structure": "a calculated one from the Alexandria database"}, "values": {"filled_shells": {"Pd 4d": {"electrons_per_atom": 9.6, "centre_eV": -3.04, "lower_mark_eV": -4.3, "upper_mark_eV": -1.8}, "Zn 3d": {"electrons_per_atom": 10.0, "centre_eV": -7.33, "lower_mark_eV": -7.5, "upper_mark_eV": -7.1}}, "states_at_the_fermi_level_per_eV_per_atom": 0.3, "mean_states_per_eV_per_atom_in_ranges_from_the_fermi_level": {"−1.5 to 0 eV": 0.34, "−0.3 to 0 eV": 0.3, "0 to 0.3 eV": 0.33, "0 to 1.5 eV": 0.47}, "shares_at_the_fermi_level_percent": {"Ca 3d": 25, "Pd 4d": 19, "the rest": 56}, "states_at_the_fermi_level_per_eV_per_atom_of_its_element": {"Ca 3d": 0.22, "Pd 4d": 0.11, "Zn 3d": 0.008}}, "ground_state": {"method": "r²SCAN", "program": "our DFT code", "energy_above_hull_meV_per_atom": 0, "magnetic_order": "none"}, "notes_on_the_results": {"notes": ["Within 1.5 eV of the Fermi level the density of states, per eV and atom and averaged over about 0.1 eV, is highest (0.66) at +1.30 eV. Within 1.5 eV of the Fermi level it is lowest (0.26) at −1.25 eV.", "The rest of the states lies in shells that aren't named, such as most elements' outer s, or in no orbital, as between the atoms. At the Fermi level it is so large that the named shells are a poor description. Most metals' empty p shells aren't projected on, so their neighbours' counts and shares take in part of that weight."]}, "run_times": {"this_property": ["Our DFT code, r²SCAN single point with density of states, 2 runs (6 atoms, 8×8×8 k-mesh, 15×15×15 k-mesh for the density of states): 13 to 16 s each on 16 vCPUs (AMD EPYC).", "Of these, the runs added for the analysis of the shells (methods run: r²SCAN) used 3.5 vCPU-minutes.", "Of these, the runs added for the analysis of the Fermi level (methods run: r²SCAN) used 4.3 vCPU-minutes.", "A calculation may also rest on runs that weren't added for it."]}}